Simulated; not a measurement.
{"formula": "NbGaAl", "space_group": "Cmcm", "property": "Bader charges", "method": {"name": "r²SCAN, with Bader's analysis of the density", "program": "our DFT code", "known_error": "In our tests on over 100 crystals, our DFT code's and VASP's mean charges of an element differed by 0.01 e in the median, and by about 0.3 e at most, in perchlorates, where our DFT code's match a calculation with all the electrons."}, "notes": ["A Bader charge is not an oxidation state: in a salt it's usually smaller, and in an alloy it also counts how the atoms share the space.", "Our own script averages the atoms' charges, and gives any maximum of the density on a bond between two like atoms of a non-metal or metalloid to those atoms.", "Electrons between the atoms, as in an electride, count as an atom's unless the density has a maximum there."], "structure": {"cell": {"a": 3.851, "b": 13.502, "c": 3.744}, "sites": [["Nb", "4c", 0, 0.0889, 0.25], ["Ga", "4c", 0, 0.4259, 0.25], ["Al", "4c", 0, 0.7503, 0.25]], "relaxed_in": "r²SCAN", "starting_structure": "a calculated one from the Alexandria database"}, "values": {"mean_charges_e": {"Nb": 0.42, "Ga": -0.62, "Al": 0.2}, "mean_basin_volumes_Å3": {"Nb": 17.1, "Ga": 16.9, "Al": 14.6}}, "ground_state": {"method": "r²SCAN", "program": "our DFT code", "energy_above_hull_meV_per_atom": 74, "magnetic_order": "none"}, "run_times": {"this_property": ["Our DFT code, r²SCAN single point with Bader charges (6 atoms, 972 k-points): 23 s on 4 vCPUs (AMD EPYC)."]}}